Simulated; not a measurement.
{"formula": "LiMg(NH3)2(BH4)3", "space_group": "P6_3/m", "property": "shifts of the vibrations at Γ with pressure", "method": {"name": "harmonic modes at Γ, from force constants by perturbation theory in r²SCAN, in cells with 2% less and more volume, with the shape and atoms relaxed", "program": "The DFT code, with our own scripts for the modes and their slopes", "known_error": "In our tests on 14 insulators without moments, half of 62 measured slopes, all under 10 cm⁻¹ per GPa, were met within 0.4, and nine in ten within 1.1."}, "notes": ["A Grüneisen parameter is −d ln ν/d ln V, and a slope is that times the frequency over the bulk modulus, both at zero pressure and 0 K.", "In our tests, two codes' Grüneisen parameters differed by up to 0.15 for lines above 170 cm⁻¹, and mostly by up to 0.4 for those from 90 to 150, and none under 90 was compared. For a line near 90 cm⁻¹ that pressure softens fast, they were −5.9 and −4.4.", "Polar modes are taken at their transverse frequencies.", "The remaining notes are on the crystal's structure and ground state.", "The gap in r²SCAN is typically 20 to 30% too narrow, by our tests."], "values": {"highest_mode_slope_cm-1_per_GPa": -1.3, "highest_mode_gruneisen_parameter": -0.01, "least_gruneisen_parameter_of_modes_from_50_cm-1": -0.75, "modes": [{"frequency_cm-1": 92, "symmetry": "E2u", "allowed_in": "neither Raman nor infrared", "gruneisen_parameter": 0.6, "slope_cm-1_per_GPa": 3.1, "kinetic_energy_and_motion": "N 50%, H 31%; shifts NH₃ groups"}, {"frequency_cm-1": 95, "symmetry": "Bg", "allowed_in": "neither Raman nor infrared", "gruneisen_parameter": 1.8, "slope_cm-1_per_GPa": 9.5, "kinetic_energy_and_motion": "N 40%, Mg 39%, H 18%"}, {"frequency_cm-1": 98, "symmetry": "Au", "allowed_in": "infrared", "gruneisen_parameter": 3.0, "slope_cm-1_per_GPa": 16.7, "kinetic_energy_and_motion": "Li 87%"}, {"frequency_cm-1": 100, "symmetry": "E1g", "allowed_in": "Raman", "gruneisen_parameter": 0.7, "slope_cm-1_per_GPa": 3.8, "kinetic_energy_and_motion": "N 49%, H 26%, B 25%; shifts NH₃ groups"}, {"frequency_cm-1": 118, "symmetry": "E2g", "allowed_in": "Raman", "gruneisen_parameter": 2.2, "slope_cm-1_per_GPa": 14.5, "kinetic_energy_and_motion": "Mg 40%, B 26%, N 20%"}, {"frequency_cm-1": 137, "symmetry": "Au", "allowed_in": "infrared", "gruneisen_parameter": 0.2, "slope_cm-1_per_GPa": 1.7, "kinetic_energy_and_motion": "H 50%, B 26%"}, {"frequency_cm-1": 145, "symmetry": "E1g", "allowed_in": "Raman", "gruneisen_parameter": 1.0, "slope_cm-1_per_GPa": 8.1, "kinetic_energy_and_motion": "H 52%, B 31%, N 16%"}, {"frequency_cm-1": 147, "symmetry": "E2g", "allowed_in": "Raman", "gruneisen_parameter": 0.5, "slope_cm-1_per_GPa": 4.3, "kinetic_energy_and_motion": "N 51%, H 26%; shifts NH₃ groups"}, {"frequency_cm-1": 167, "symmetry": "E2u", "allowed_in": "neither Raman nor infrared", "gruneisen_parameter": 1.7, "slope_cm-1_per_GPa": 16.1, "kinetic_energy_and_motion": "Li 49%, H 35%"}, {"frequency_cm-1": 170, "symmetry": "E1u", "allowed_in": "infrared", "gruneisen_parameter": 0.95, "slope_cm-1_per_GPa": 9.3, "kinetic_energy_and_motion": "N 38%, H 22%, Mg 22%"}, {"frequency_cm-1": 173, "symmetry": "Ag", "allowed_in": "Raman", "gruneisen_parameter": 1.99, "slope_cm-1_per_GPa": 19.7, "kinetic_energy_and_motion": "B 73%, H 25%; shifts BH₄ groups"}, {"frequency_cm-1": 175, "symmetry": "Au", "allowed_in": "infrared", "gruneisen_parameter": -0.69, "slope_cm-1_per_GPa": -6.9, "kinetic_energy_and_motion": "H 96%; turns NH₃ groups"}, {"frequency_cm-1": 178, "symmetry": "Bg", "allowed_in": "neither Raman nor infrared", "gruneisen_parameter": -0.75, "slope_cm-1_per_GPa": -7.6, "kinetic_energy_and_motion": "H 99%; turns NH₃ groups"}, {"frequency_cm-1": 183, "symmetry": "Bu", "allowed_in": "neither Raman nor infrared", "gruneisen_parameter": 0.29, "slope_cm-1_per_GPa": 3.0, "kinetic_energy_and_motion": "H 67%, B 27%; turns NH₃ groups"}, {"frequency_cm-1": 186, "symmetry": "E2u", "allowed_in": "neither Raman nor infrared", "gruneisen_parameter": 0.68, "slope_cm-1_per_GPa": 7.2, "kinetic_energy_and_motion": "B 47%, H 36%, Li 15%; shifts BH₄ groups"}, {"frequency_cm-1": 188, "symmetry": "Bu", "allowed_in": "neither Raman nor infrared", "gruneisen_parameter": 1.01, "slope_cm-1_per_GPa": 10.8, "kinetic_energy_and_motion": "H 55%, B 40%"}, {"frequency_cm-1": 189, "symmetry": "Ag", "allowed_in": "Raman", "gruneisen_parameter": -0.31, "slope_cm-1_per_GPa": -3.4, "kinetic_energy_and_motion": "H 99%; turns NH₃ groups"}, {"frequency_cm-1": 199, "symmetry": "E1u", "allowed_in": "infrared", "gruneisen_parameter": 1.38, "slope_cm-1_per_GPa": 15.7, "kinetic_energy_and_motion": "B 32%, H 20%, Li 19%"}, {"frequency_cm-1": 213, "symmetry": "Bg", "allowed_in": "neither Raman nor infrared", "gruneisen_parameter": 0.77, "slope_cm-1_per_GPa": 9.3, "kinetic_energy_and_motion": "H 52%, B 48%; shifts BH₄ groups"}, {"frequency_cm-1": 223, "symmetry": "Bu", "allowed_in": "neither Raman nor infrared", "gruneisen_parameter": 1.36, "slope_cm-1_per_GPa": 17.3, "kinetic_energy_and_motion": "Li 88%"}, {"frequency_cm-1": 232, "symmetry": "E2g", "allowed_in": "Raman", "gruneisen_parameter": 1.37, "slope_cm-1_per_GPa": 18.2, "kinetic_energy_and_motion": "B 58%, H 20%, Mg 19%; shifts BH₄ groups"}, {"frequency_cm-1": 251, "symmetry": "E2u", "allowed_in": "neither Raman nor infrared", "gruneisen_parameter": 0.18, "slope_cm-1_per_GPa": 2.5, "kinetic_energy_and_motion": "H 72%, B 17%; turns BH₄ groups"}, {"frequency_cm-1": 262, "symmetry": "E1g", "allowed_in": "Raman", "gruneisen_parameter": 0.22, "slope_cm-1_per_GPa": 3.2, "kinetic_energy_and_motion": "H 78%; turns BH₄ groups"}, {"frequency_cm-1": 271, "symmetry": "E1u", "allowed_in": "infrared", "gruneisen_parameter": 1.39, "slope_cm-1_per_GPa": 21.5, "kinetic_energy_and_motion": "Li 54%, B 30%"}, {"frequency_cm-1": 286, "symmetry": "Bg", "allowed_in": "neither Raman nor infrared", "gruneisen_parameter": 0.34, "slope_cm-1_per_GPa": 5.6, "kinetic_energy_and_motion": "H 72%, B 18%; turns BH₄ groups"}, {"frequency_cm-1": 299, "symmetry": "E2g", "allowed_in": "Raman", "gruneisen_parameter": 1.03, "slope_cm-1_per_GPa": 17.6, "kinetic_energy_and_motion": "B 52%, Mg 26%, H 20%; shifts BH₄ groups"}, {"frequency_cm-1": 299, "symmetry": "E1u", "allowed_in": "infrared", "gruneisen_parameter": 0.94, "slope_cm-1_per_GPa": 16.0, "kinetic_energy_and_motion": "B 50%, Mg 25%, H 18%; shifts BH₄ groups"}, {"frequency_cm-1": 304, "symmetry": "Au", "allowed_in": "infrared", "gruneisen_parameter": 0.63, "slope_cm-1_per_GPa": 11.0, "kinetic_energy_and_motion": "H 79%; turns BH₄ groups"}, {"frequency_cm-1": 322, "symmetry": "Ag", "allowed_in": "Raman", "gruneisen_parameter": 0.94, "slope_cm-1_per_GPa": 17.3, "kinetic_energy_and_motion": "B 53%, N 26%, H 21%; shifts BH₄ groups"}, {"frequency_cm-1": 326, "symmetry": "Bu", "allowed_in": "neither Raman nor infrared", "gruneisen_parameter": 1.06, "slope_cm-1_per_GPa": 19.7, "kinetic_energy_and_motion": "B 46%, N 32%, H 22%; shifts BH₄ groups"}, {"frequency_cm-1": 361, "symmetry": "Bu", "allowed_in": "neither Raman nor infrared", "gruneisen_parameter": 0.79, "slope_cm-1_per_GPa": 16.3, "kinetic_energy_and_motion": "N 50%, B 31%, H 19%; shifts NH₃ groups"}, {"frequency_cm-1": 363, "symmetry": "E1g", "allowed_in": "Raman", "gruneisen_parameter": 1.48, "slope_cm-1_per_GPa": 30.7, "kinetic_energy_and_motion": "H 98%; turns BH₄ groups"}, {"frequency_cm-1": 364, "symmetry": "Ag", "allowed_in": "Raman", "gruneisen_parameter": 0.84, "slope_cm-1_per_GPa": 17.4, "kinetic_energy_and_motion": "N 55%, B 25%, H 20%; shifts NH₃ groups"}, {"frequency_cm-1": 385, "symmetry": "Bg", "allowed_in": "neither Raman nor infrared", "gruneisen_parameter": 1.31, "slope_cm-1_per_GPa": 28.7, "kinetic_energy_and_motion": "H 96%; turns BH₄ groups"}, {"frequency_cm-1": 387, "symmetry": "Au", "allowed_in": "infrared", "gruneisen_parameter": 1.36, "slope_cm-1_per_GPa": 30.1, "kinetic_energy_and_motion": "H 90%; turns BH₄ groups"}, {"frequency_cm-1": 397, "symmetry": "E2u", "allowed_in": "neither Raman nor infrared", "gruneisen_parameter": 1.6, "slope_cm-1_per_GPa": 36.2, "kinetic_energy_and_motion": "H 80%, Li 19%; turns BH₄ groups"}, {"frequency_cm-1": 490, "symmetry": "Au", "allowed_in": "infrared", "gruneisen_parameter": 0.55, "slope_cm-1_per_GPa": 15.4, "kinetic_energy_and_motion": "Mg 58%, N 35%; stretches Mg–N"}, {"frequency_cm-1": 495, "symmetry": "Bg", "allowed_in": "neither Raman nor infrared", "gruneisen_parameter": 0.53, "slope_cm-1_per_GPa": 15.1, "kinetic_energy_and_motion": "Mg 58%, N 34%; stretches Mg–N"}, {"frequency_cm-1": 511, "symmetry": "Ag", "allowed_in": "Raman", "gruneisen_parameter": 1.47, "slope_cm-1_per_GPa": 42.8, "kinetic_energy_and_motion": "H 98%; turns BH₄ groups"}, {"frequency_cm-1": 516, "symmetry": "Bu", "allowed_in": "neither Raman nor infrared", "gruneisen_parameter": 1.47, "slope_cm-1_per_GPa": 43.4, "kinetic_energy_and_motion": "H 97%; turns BH₄ groups"}, {"frequency_cm-1": 524, "symmetry": "E2g", "allowed_in": "Raman", "gruneisen_parameter": 1.43, "slope_cm-1_per_GPa": 42.7, "kinetic_energy_and_motion": "H 96%; turns BH₄ groups"}, {"frequency_cm-1": 535, "symmetry": "E1u", "allowed_in": "infrared", "gruneisen_parameter": 1.46, "slope_cm-1_per_GPa": 44.6, "kinetic_energy_and_motion": "H 92%; turns BH₄ groups"}, {"frequency_cm-1": 583, "symmetry": "E2u", "allowed_in": "neither Raman nor infrared", "gruneisen_parameter": 0.09, "slope_cm-1_per_GPa": 3.1, "kinetic_energy_and_motion": "H 86%; turns NH₃ groups"}, {"frequency_cm-1": 593, "symmetry": "E1g", "allowed_in": "Raman", "gruneisen_parameter": 0.11, "slope_cm-1_per_GPa": 3.8, "kinetic_energy_and_motion": "H 87%; turns NH₃ groups"}, {"frequency_cm-1": 626, "symmetry": "E1u", "allowed_in": "infrared", "gruneisen_parameter": 0.24, "slope_cm-1_per_GPa": 8.6, "kinetic_energy_and_motion": "H 83%; turns NH₃ groups"}, {"frequency_cm-1": 635, "symmetry": "E2g", "allowed_in": "Raman", "gruneisen_parameter": 0.27, "slope_cm-1_per_GPa": 9.6, "kinetic_energy_and_motion": "H 85%; turns NH₃ groups"}, {"frequency_cm-1": 1056, "symmetry": "E1g", "allowed_in": "Raman", "gruneisen_parameter": 0.05, "slope_cm-1_per_GPa": 2.9, "kinetic_energy_and_motion": "H 82%, B 18%; bends BH₄ groups"}, {"frequency_cm-1": 1057, "symmetry": "Au", "allowed_in": "infrared", "gruneisen_parameter": 0.03, "slope_cm-1_per_GPa": 2.0, "kinetic_energy_and_motion": "H 82%, B 18%; bends BH₄ groups"}, {"frequency_cm-1": 1060, "symmetry": "E2u", "allowed_in": "neither Raman nor infrared", "gruneisen_parameter": 0.05, "slope_cm-1_per_GPa": 3.2, "kinetic_energy_and_motion": "H 83%, B 17%; bends BH₄ groups"}, {"frequency_cm-1": 1063, "symmetry": "Bg", "allowed_in": "neither Raman nor infrared", "gruneisen_parameter": 0.04, "slope_cm-1_per_GPa": 2.4, "kinetic_energy_and_motion": "H 84%, B 16%; bends BH₄ groups"}, {"frequency_cm-1": 1084, "symmetry": "E2g", "allowed_in": "Raman", "gruneisen_parameter": 0.03, "slope_cm-1_per_GPa": 2.1, "kinetic_energy_and_motion": "H 86%; bends BH₄ groups"}, {"frequency_cm-1": 1085, "symmetry": "E1u", "allowed_in": "infrared", "gruneisen_parameter": 0.03, "slope_cm-1_per_GPa": 1.8, "kinetic_energy_and_motion": "H 86%; bends BH₄ groups"}, {"frequency_cm-1": 1089, "symmetry": "Bu", "allowed_in": "neither Raman nor infrared", "gruneisen_parameter": 0.04, "slope_cm-1_per_GPa": 2.3, "kinetic_energy_and_motion": "H 87%; bends BH₄ groups"}, {"frequency_cm-1": 1090, "symmetry": "Ag", "allowed_in": "Raman", "gruneisen_parameter": 0.02, "slope_cm-1_per_GPa": 1.4, "kinetic_energy_and_motion": "H 87%; bends BH₄ groups"}, {"frequency_cm-1": 1182, "symmetry": "Ag", "allowed_in": "Raman", "gruneisen_parameter": 0.28, "slope_cm-1_per_GPa": 18.8, "kinetic_energy_and_motion": "H 88%; bends BH₄ groups"}, {"frequency_cm-1": 1184, "symmetry": "Bu", "allowed_in": "neither Raman nor infrared", "gruneisen_parameter": 0.28, "slope_cm-1_per_GPa": 19.2, "kinetic_energy_and_motion": "H 88%; bends BH₄ groups"}, {"frequency_cm-1": 1192, "symmetry": "E2g", "allowed_in": "Raman", "gruneisen_parameter": 0.28, "slope_cm-1_per_GPa": 19.3, "kinetic_energy_and_motion": "H 88%; bends BH₄ groups"}, {"frequency_cm-1": 1193, "symmetry": "E1u", "allowed_in": "infrared", "gruneisen_parameter": 0.29, "slope_cm-1_per_GPa": 19.7, "kinetic_energy_and_motion": "H 88%; bends BH₄ groups"}, {"frequency_cm-1": 1231, "symmetry": "Au", "allowed_in": "infrared", "gruneisen_parameter": -0.06, "slope_cm-1_per_GPa": -4.4, "kinetic_energy_and_motion": "H 85%; bends NH₃ groups"}, {"frequency_cm-1": 1238, "symmetry": "Bg", "allowed_in": "neither Raman nor infrared", "gruneisen_parameter": -0.05, "slope_cm-1_per_GPa": -3.6, "kinetic_energy_and_motion": "H 85%; bends NH₃ groups"}, {"frequency_cm-1": 1247, "symmetry": "Bg", "allowed_in": "neither Raman nor infrared", "gruneisen_parameter": 0.22, "slope_cm-1_per_GPa": 15.4, "kinetic_energy_and_motion": "H 99%; bends BH₄ groups"}, {"frequency_cm-1": 1250, "symmetry": "Au", "allowed_in": "infrared", "gruneisen_parameter": 0.23, "slope_cm-1_per_GPa": 16.1, "kinetic_energy_and_motion": "H 99%; bends BH₄ groups"}, {"frequency_cm-1": 1251, "symmetry": "E1g", "allowed_in": "Raman", "gruneisen_parameter": 0.22, "slope_cm-1_per_GPa": 16.0, "kinetic_energy_and_motion": "H 100%; bends BH₄ groups"}, {"frequency_cm-1": 1252, "symmetry": "E2u", "allowed_in": "neither Raman nor infrared", "gruneisen_parameter": 0.23, "slope_cm-1_per_GPa": 16.3, "kinetic_energy_and_motion": "H 99%; bends BH₄ groups"}, {"frequency_cm-1": 1290, "symmetry": "Ag", "allowed_in": "Raman", "gruneisen_parameter": 0.06, "slope_cm-1_per_GPa": 4.2, "kinetic_energy_and_motion": "H 85%; bends NH₃ groups"}, {"frequency_cm-1": 1295, "symmetry": "Bu", "allowed_in": "neither Raman nor infrared", "gruneisen_parameter": 0.05, "slope_cm-1_per_GPa": 3.4, "kinetic_energy_and_motion": "H 85%; bends NH₃ groups"}, {"frequency_cm-1": 1346, "symmetry": "E2g", "allowed_in": "Raman", "gruneisen_parameter": 0.2, "slope_cm-1_per_GPa": 15.5, "kinetic_energy_and_motion": "H 97%; bends BH₄ groups"}, {"frequency_cm-1": 1347, "symmetry": "E1u", "allowed_in": "infrared", "gruneisen_parameter": 0.2, "slope_cm-1_per_GPa": 15.6, "kinetic_energy_and_motion": "H 97%; bends BH₄ groups"}, {"frequency_cm-1": 1348, "symmetry": "Bu", "allowed_in": "neither Raman nor infrared", "gruneisen_parameter": 0.19, "slope_cm-1_per_GPa": 14.4, "kinetic_energy_and_motion": "H 97%; bends BH₄ groups"}, {"frequency_cm-1": 1349, "symmetry": "Ag", "allowed_in": "Raman", "gruneisen_parameter": 0.19, "slope_cm-1_per_GPa": 14.4, "kinetic_energy_and_motion": "H 97%; bends BH₄ groups"}, {"frequency_cm-1": 1646, "symmetry": "E2u", "allowed_in": "neither Raman nor infrared", "gruneisen_parameter": -0.03, "slope_cm-1_per_GPa": -2.6, "kinetic_energy_and_motion": "H 95%; bends NH₃ groups"}, {"frequency_cm-1": 1650, "symmetry": "E1g", "allowed_in": "Raman", "gruneisen_parameter": -0.03, "slope_cm-1_per_GPa": -2.9, "kinetic_energy_and_motion": "H 95%; bends NH₃ groups"}, {"frequency_cm-1": 1660, "symmetry": "E1u", "allowed_in": "infrared", "gruneisen_parameter": 0.0, "slope_cm-1_per_GPa": 0.1, "kinetic_energy_and_motion": "H 95%; bends NH₃ groups"}, {"frequency_cm-1": 1663, "symmetry": "E2g", "allowed_in": "Raman", "gruneisen_parameter": 0.0, "slope_cm-1_per_GPa": -0.4, "kinetic_energy_and_motion": "H 95%; bends NH₃ groups"}, {"frequency_cm-1": 2347, "symmetry": "E2g", "allowed_in": "Raman", "gruneisen_parameter": 0.09, "slope_cm-1_per_GPa": 12.6, "kinetic_energy_and_motion": "H 95%; stretches B–H"}, {"frequency_cm-1": 2348, "symmetry": "E1u", "allowed_in": "infrared", "gruneisen_parameter": 0.09, "slope_cm-1_per_GPa": 12.5, "kinetic_energy_and_motion": "H 95%; stretches B–H"}, {"frequency_cm-1": 2358, "symmetry": "Bu", "allowed_in": "neither Raman nor infrared", "gruneisen_parameter": 0.1, "slope_cm-1_per_GPa": 13.8, "kinetic_energy_and_motion": "H 93%; stretches B–H"}, {"frequency_cm-1": 2361, "symmetry": "Ag", "allowed_in": "Raman", "gruneisen_parameter": 0.1, "slope_cm-1_per_GPa": 14.0, "kinetic_energy_and_motion": "H 94%; stretches B–H"}, {"frequency_cm-1": 2403, "symmetry": "Bu", "allowed_in": "neither Raman nor infrared", "gruneisen_parameter": 0.12, "slope_cm-1_per_GPa": 16.4, "kinetic_energy_and_motion": "H 97%; stretches B–H"}, {"frequency_cm-1": 2404, "symmetry": "Ag", "allowed_in": "Raman", "gruneisen_parameter": 0.12, "slope_cm-1_per_GPa": 16.8, "kinetic_energy_and_motion": "H 96%; stretches B–H"}, {"frequency_cm-1": 2419, "symmetry": "E2g", "allowed_in": "Raman", "gruneisen_parameter": 0.13, "slope_cm-1_per_GPa": 18.1, "kinetic_energy_and_motion": "H 95%; stretches B–H"}, {"frequency_cm-1": 2420, "symmetry": "E1u", "allowed_in": "infrared", "gruneisen_parameter": 0.13, "slope_cm-1_per_GPa": 17.6, "kinetic_energy_and_motion": "H 95%; stretches B–H"}, {"frequency_cm-1": 2442, "symmetry": "Au", "allowed_in": "infrared", "gruneisen_parameter": 0.17, "slope_cm-1_per_GPa": 24.3, "kinetic_energy_and_motion": "H 90%; stretches B–H antisymmetrically"}, {"frequency_cm-1": 2446, "symmetry": "E1g", "allowed_in": "Raman", "gruneisen_parameter": 0.18, "slope_cm-1_per_GPa": 25.5, "kinetic_energy_and_motion": "H 90%; stretches B–H antisymmetrically"}, {"frequency_cm-1": 2447, "symmetry": "Bu", "allowed_in": "neither Raman nor infrared", "gruneisen_parameter": 0.15, "slope_cm-1_per_GPa": 21.1, "kinetic_energy_and_motion": "H 92%; stretches B–H antisymmetrically"}, {"frequency_cm-1": 2452, "symmetry": "E2g", "allowed_in": "Raman", "gruneisen_parameter": 0.15, "slope_cm-1_per_GPa": 21.1, "kinetic_energy_and_motion": "H 91%; stretches B–H antisymmetrically"}, {"frequency_cm-1": 2455, "symmetry": "E1u", "allowed_in": "infrared", "gruneisen_parameter": 0.15, "slope_cm-1_per_GPa": 21.5, "kinetic_energy_and_motion": "H 91%; stretches B–H antisymmetrically"}, {"frequency_cm-1": 2460, "symmetry": "Ag", "allowed_in": "Raman", "gruneisen_parameter": 0.14, "slope_cm-1_per_GPa": 20.0, "kinetic_energy_and_motion": "H 92%; stretches B–H antisymmetrically"}, {"frequency_cm-1": 2463, "symmetry": "E2u", "allowed_in": "neither Raman nor infrared", "gruneisen_parameter": 0.17, "slope_cm-1_per_GPa": 24.6, "kinetic_energy_and_motion": "H 90%; stretches B–H antisymmetrically"}, {"frequency_cm-1": 2497, "symmetry": "Bg", "allowed_in": "neither Raman nor infrared", "gruneisen_parameter": 0.15, "slope_cm-1_per_GPa": 22.1, "kinetic_energy_and_motion": "H 91%; stretches B–H antisymmetrically"}, {"frequency_cm-1": 3409, "symmetry": "Bg", "allowed_in": "neither Raman nor infrared", "gruneisen_parameter": 0.0, "slope_cm-1_per_GPa": -0.8, "kinetic_energy_and_motion": "H 98%; stretches N–H symmetrically"}, {"frequency_cm-1": 3410, "symmetry": "Au", "allowed_in": "infrared", "gruneisen_parameter": 0.0, "slope_cm-1_per_GPa": -0.9, "kinetic_energy_and_motion": "H 98%; stretches N–H symmetrically"}, {"frequency_cm-1": 3414, "symmetry": "Ag", "allowed_in": "Raman", "gruneisen_parameter": 0.0, "slope_cm-1_per_GPa": 0.6, "kinetic_energy_and_motion": "H 98%; stretches N–H symmetrically"}, {"frequency_cm-1": 3419, "symmetry": "Bu", "allowed_in": "neither Raman nor infrared", "gruneisen_parameter": 0.01, "slope_cm-1_per_GPa": 1.3, "kinetic_energy_and_motion": "H 98%; stretches N–H symmetrically"}, {"frequency_cm-1": 3508, "symmetry": "E1g", "allowed_in": "Raman", "gruneisen_parameter": -0.01, "slope_cm-1_per_GPa": -2.5, "kinetic_energy_and_motion": "H 92%; stretches N–H antisymmetrically"}, {"frequency_cm-1": 3509, "symmetry": "E2u", "allowed_in": "neither Raman nor infrared", "gruneisen_parameter": -0.01, "slope_cm-1_per_GPa": -2.5, "kinetic_energy_and_motion": "H 92%; stretches N–H antisymmetrically"}, {"frequency_cm-1": 3512, "symmetry": "E2g", "allowed_in": "Raman", "gruneisen_parameter": -0.01, "slope_cm-1_per_GPa": -1.4, "kinetic_energy_and_motion": "H 92%; stretches N–H antisymmetrically"}, {"frequency_cm-1": 3513, "symmetry": "E1u", "allowed_in": "infrared", "gruneisen_parameter": -0.01, "slope_cm-1_per_GPa": -1.3, "kinetic_energy_and_motion": "H 92%; stretches N–H antisymmetrically"}], "bulk_modulus_GPa": 18, "percent_change_of_axes_for_1_percent_of_volume": {"a": 0.3, "c": 0.39}}, "structure": {"cell": {"a": 7.778, "c": 7.845}, "sites": [["Li", "2b", 0, 0, 0], ["Mg", "2c", "1/3", "2/3", 0.25], ["B", "6h", 0.0567, 0.3061, 0.25], ["N", "4f", "1/3", "2/3", 0.5205], ["H", "6h", 0.0313, 0.4496, 0.25], ["H", "6h", 0.1247, 0.7674, 0.25], ["H", "12i", 0.0221, 0.7881, 0.6216], ["H", "12i", 0.227, 0.6921, 0.5698]], "relaxed_in": "r²SCAN", "starting_structure": "a calculated one from the Open Quantum Materials Database"}, "ground_state": {"method": "r²SCAN", "program": "dft", "energy_above_hull_meV_per_atom": 0, "magnetic_order": "none"}, "notes_on_the_results": {"notes": ["A separate calculation of its harmonic spectrum, by frozen waves, found no imaginary mode at its own wavevectors.", "The remaining notes are on the crystal's structure and ground state.", "The crystal's relaxation began in space group P6_3 with 50 atoms in the primitive cell, and ended within 0.03 Å of the higher symmetry of space group P6_3/m."]}, "run_times": {"this_property": ["r²SCAN relaxation in a fixed cell, 5 runs (50 atoms, 5×5×5 k-mesh): from 13 s (1 step) to 43 s (7 steps) on 16 vCPUs (AMD EPYC), summing to 2.1 min.", "r²SCAN DFPT Γ-point phonons with their ground state, 3 runs (50 atoms, 3×3×3 k-mesh): 84 s to 1.8 min each on 16 vCPUs (Intel Xeon), summing to 5.0 min.", "Together these used 1.9 vCPU-hours."]}}